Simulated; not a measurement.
{"formula": "K3Ta2AsS11", "space_group": "Cc", "property": "an insulator's band gap by Slater's half-occupation idea, a semilocal stand-in for GW", "method": {"name": "the DFT-1/2 method, starting from the crystal as relaxed in r²SCAN", "program": "VASP 6.6.1; Quantum ESPRESSO 7.5 for the free atoms' tabulated potentials", "run_in": "PBEsol-1/2", "in_general": "Ferreira, Marques and Teles's method (2008) adds to PBEsol the change in an atom's potential on losing half an electron, cut off to give the widest gap. It is self-consistent, without spin–orbit coupling. Against Tran and Blaha's measured gaps (2017), ours average 0.3 eV too wide for 32 semiconductors (at worst 1.0), and too narrow for five wide-gap oxides (0.5), seven wide-gap halides (1.0), and copper(I) oxide and halides (0.9). Quantum ESPRESSO's atomic code gives that change in the potential, and VASP the levels. Our own scripts trim the change, add it to the PAW data, choose the shells and radii, and find the band edges.", "caveats": ["Its base functional and its rule for d shells were kept here partly because the alternatives overshot measured gaps further, and this crystal may have been among those compared."]}, "caution": "Some of these results are doubtful; see the notes after them.", "values": {"band_gap_in_PBEsol-1/2_in_eV": 2.05, "excess_of_the_least_direct_gap_over_the_band_gap_in_PBEsol-1/2_in_eV": 0.05}, "structure": {"cell": {"a": 14.444, "b": 12.679, "c": 9.607, "beta": 99.81}, "sites": [["K", "4a", 0, 0.0661, 0], ["K", "4a", 0.1236, 0.413, 0.7592], ["K", "4a", 0.2455, 0.0709, 0.6598], ["Ta", "4a", 0.1998, 0.23, 0.2801], ["Ta", "4a", 0.3892, 0.2914, 0.098], ["As", "4a", 0.4626, 0.1496, 0.8344], ["S", "4a", 0.0368, 0.1667, 0.6865], ["S", "4a", 0.0974, 0.3024, 0.0721], ["S", "4a", 0.1176, 0.3488, 0.4263], ["S", "4a", 0.1327, 0.0803, 0.3324], ["S", "4a", 0.2048, 0.2047, 0.0263], ["S", "4a", 0.3028, 0.4562, 0.0386], ["S", "4a", 0.3077, 0.4066, 0.2444], ["S", "4a", 0.3315, 0.2506, 0.4795], ["S", "4a", 0.3668, 0.1666, 0.3103], ["S", "4a", 0.4001, 0.3104, 0.844], ["S", "4a", 0.4066, 0.0993, 0.0324]], "relaxed_in": "r²SCAN", "starting_structure": "a measured one from the Crystallography Open Database"}, "notes_on_the_results": {"notes": ["Band gap in PBEsol-1/2, by VASP, on the structure that r²SCAN gave: 2.05 eV, indirect, from the zone-boundary point k = (1, 0, 0) to a point near k = (0.83, 0, −0.58). At their nearest, the two edges' k-points lie 0.28 Å⁻¹ apart. The least direct gap is 2.10 eV, at a point near k = (0.69, 0.07, 0.4). Here k is in the reciprocal axes of the conventional cell.", "In plain PBEsol, the valence top's projection on the atoms' orbitals is 83% S p. A quarter of an electron was taken from S 3p, since its atoms are bonded to corrected atoms and share the hole with them.", "The radius was scanned on a coarser k-mesh, where plain PBEsol gives a gap of 1.81 eV. With S 3p's potential cut off at 1.34, 1.57 and 1.83 Å, the gap is 1.99, 2.05 and 2.04 eV, so 1.65 Å was taken, at the peak of a curve through those.", "With the correction, the projection is 84% S p at the valence top, and 45% S p, 23% Ta d and 12% As p at the conduction bottom. Both edges have much S p in them. The correction lowers all of a shell's orbitals alike, so the method is unreliable for such a gap.", "Band gap in r²SCAN itself, by our DFT code in the ground state: 2.13 eV, indirect, from the zone-boundary point k = (1, 0, 0) to a point near k = (0.86, 0, −0.58)."], "on_the_method": {"caveats": ["With the correction, the projection is 84% S p at the valence top, and 45% S p, 23% Ta d and 12% As p at the conduction bottom. Both edges have much S p in them. The correction lowers all of a shell's orbitals alike, so the method is unreliable for such a gap."]}}, "run_times": {"this_calculation": ["VASP, PBEsol-1/2 ground state and band-edge search, with the coarser runs that choose the correction (34 atoms, 12 k-points): 80 min on 16 vCPUs (AMD EPYC)."]}}